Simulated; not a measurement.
{"formula": "Na2FeTcF8", "space_group": "Cmmm", "property": "orbital make-up of the electronic states", "method": {"name": "r²SCAN+U (U = 2.5 eV on Fe), with Löwdin's projections of the states", "program": "our DFT code", "known_error": "In our tests on eleven compounds of Cr to Ni, VASP's U, which acts on other orbitals than our DFT code's, gave the d states 1 to 9 points more of the valence edge, in one made the lowest empty state another band's, and moved the d states' centre up by up to 0.4 eV and the anion's p down by up to 0.6 in the five where those were compared, while another choice of orbitals often changes a share by 10 to 60% of itself."}, "notes": ["Our DFT code projects the states on free atoms' orbitals, made orthogonal by Löwdin's method, and our own script averages over energy, so counts and shares are approximate.", "A shell's centre is the mean energy of the middle 80% of its filled states, over all its element's atoms, and its marks are the means around their 10% and 90% points. Its count includes its share of the bonds, so a formally empty shell has one too.", "What a shell has below the lowest energy that is counted, as in the 2s bands of N, O and F, is left out, so its count can be short.", "Energies are from the valence-band top, and states are counted down to −12 eV. A shell may have gaps between its marks, so its centre is a mean and needn't be a level. Weight in a distant band can pull a mark far out, and the centre too.", "The U lowers the filled states of the shell that it acts on and raises the empty ones, so these figures depend on its size.", "The shares of the highest filled and the lowest empty state are means over any states that are degenerate with them. Those within 0.3 eV can differ, since a flatter band nearby can outweigh that state.", "The rest of the states lies in shells that aren't named, such as most elements' outer s, or in no orbital, as between the atoms. Most metals' empty p shells aren't projected on, so their neighbours' counts and shares take in part of that weight.", "The remaining notes are on the crystal's structure and ground state.", "r²SCAN+U can choose the wrong magnetic order, or give one to a crystal that really has none."], "caution": "The crystal's structure or ground state is in some doubt; see the notes after the results.", "values": {"filled_shells": {"Fe 3d": {"electrons_per_atom": 6.1, "centre_eV": -2.99, "lower_mark_eV": -5.9, "upper_mark_eV": -0.2}, "Tc 4d": {"electrons_per_atom": 4.5, "centre_eV": -4.35, "lower_mark_eV": -7.3, "upper_mark_eV": -1.2}, "F 2p": {"electrons_per_atom": 5.6, "centre_eV": -4.89, "lower_mark_eV": -6.8, "upper_mark_eV": -3.2}}, "shares_within_0.3_eV_of_the_valence_band_top_percent": {"Fe 3d": 96, "F 2p": 2, "the rest": 2}, "shares_within_0.3_eV_of_the_conduction_band_bottom_percent": {"Tc 4d": 82, "F 2p": 16, "the rest": 1}, "shares_of_the_highest_filled_state_percent": {"Fe 3d": 96, "F 2p": 2, "the rest": 1}, "shares_of_the_lowest_empty_state_percent": {"Tc 4d": 84, "F 2p": 15, "the rest": 1}, "other_spins_edge_below_the_valence_band_top_eV": 1.17, "other_spins_edge_above_the_conduction_band_bottom_eV": 1.33, "top_and_bottom_have_opposite_spins": true}, "structure": {"cell": {"a": 6.83, "b": 7.163, "c": 6.672}, "sites": [["Na", "4k", 0, 0, 0.2412], ["Fe", "2b", 0.5, 0, 0], ["Tc", "2c", 0.5, 0, 0.5], ["F", "4g", 0.2235, 0, 0], ["F", "4h", 0.2171, 0, 0.5], ["F", "8n", 0, 0.3209, 0.2794]], "relaxed_in": "r²SCAN+U (U = 2.5 eV on Fe)", "starting_structure": "a calculated one from the Alexandria database"}, "ground_state": {"method": "r²SCAN+U", "program": "our DFT code", "energy_above_hull_meV_per_atom": 38, "magnetic_order": "ferrimagnetic", "kind_of_order_is_decided_in_this_method": false}, "notes_on_the_results": {"notes": ["The remaining notes are on the crystal's structure and ground state.", "The magnetic order is undecided, since the lowest states are too close to rank with confidence.", "The electrons with a U may settle in several states, and this is the lowest that a search found in this cell.", "The crystal has moments on Tc, which has no U, and in our tests on such compounds the gap in r²SCAN+U was typically a third of HSE06's."]}, "run_times": {"this_property": ["Our DFT code, r²SCAN+U single point with density of states (12 atoms, 100 k-points, 1,089-point k-mesh for the density of states, spin-polarised): 43 s on 16 vCPUs (Intel Xeon)."]}}